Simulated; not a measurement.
{"formula": "V2Mn", "space_group": "Cmcm", "property": "plasma frequency and Fermi velocity", "method": {"name": "r²SCAN", "program": "The DFT code and BoltzTraP2 26.3.1", "known_error": "In our tests on 28 metals, its plasma frequencies missed the measured ones by 13% in the median and were mostly too high, most of all in the magnets Fe and FeSn, at 1.7 and 2.6 times the measured."}, "notes": ["BoltzTraP2 interpolated the bands from 1156 irreducible k-points. The sums over the Fermi surface are at 300 K, without spin–orbit coupling. The plasma frequency is Drude's, unscreened. All electrons are taken to have one mean free path λ, which isn't calculated. Correlations that make electrons heavier are left out.", "These are the figures of the magnetic order that is given, and can change much with that order.", "The remaining notes are on the crystal's structure and ground state.", "r²SCAN can give a metal moments that are too large, or that the real one lacks, and can choose the wrong order."], "structure": {"cell": {"a": 2.92, "b": 12.689, "c": 4.078}, "sites": [["V", "4c", 0, 0.0818, 0.25], ["V", "4c", 0, 0.7525, 0.25], ["Mn", "4c", 0, 0.4185, 0.25]], "relaxed_in": "r²SCAN", "starting_structure": "a calculated one from the Alexandria database"}, "values": {"plasma_frequency_eV": 4.77, "rms_fermi_velocity_1e5_m_per_s": 4.64, "resistivity_times_mean_free_path_1e-16_ohm_m2": 10.8, "lowest_plasma_frequency_eV": 3.54, "highest_plasma_frequency_eV": 5.37, "resistivity_times_mean_free_path_along_best_axis_1e-16_ohm_m2": 8.47, "resistivity_times_mean_free_path_along_worst_axis_1e-16_ohm_m2": 18.9, "spin_polarisation_of_current_percent": 20}, "ground_state": {"method": "r²SCAN", "program": "dft", "energy_above_hull_meV_per_atom": 14, "magnetic_order": "ferrimagnetic", "kind_of_order_is_decided_in_this_method": false}, "notes_on_the_results": {"notes": ["The plasma frequency is 5.37 eV along a, 5.18 along c and 3.54 along b, with a root mean square of 4.77.", "The resistivity times λ is 8.47 × 10⁻¹⁶ Ω m² along a, 9.27 along c and 18.9 along b, with a harmonic mean of 10.8.", "The mean plasma frequency is 3.69 eV for the majority spin and 3.02 eV for the minority spin, which add in squares. In these sums the two spins have 0.25 and 0.26 states per eV and atom, with root-mean-square velocities of 5.15 and 4.10 × 10⁵ m/s. With one relaxation time, the current's spin polarisation is 20%, in favour of the majority spin."]}, "run_times": {"this_property": ["r²SCAN single point with band energies, 6 runs (6 atoms, 1,120 k-points, spin-polarised): from 8 s (bands at 170 k-points) to 31 s (bands at 491 k-points) on 16 vCPUs, summing to 1.8 min.", "BoltzTraP2, band interpolation and Boltzmann transport, 3 runs (6 atoms, 13 bands): from 8 s (170 irreducible k-points) to 15 s (1,156 irreducible k-points) on 4 vCPUs (Intel Xeon), summing to 32 s.", "Together these used 31 vCPU-minutes."]}}